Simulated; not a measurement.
{"formula": "VMnB4", "space_group": "P6/mmm", "property": "optical response and colour of a metal", "method": {"name": "r²SCAN", "program": "dft", "known_error": "In our tests on 21 metals, its reflectance near 633 nm missed the measured one by 4 percentage points in the median, but by 19 to 28 in copper, TiN and AuAl₂, and in an earlier test by 38 in VN."}, "notes": ["The spectrum is that of independent particles, without local fields or spin–orbit coupling. The free electrons' damping isn't calculated, but taken as 0.1 eV. The transitions between bands are smeared by 0.1 eV, and their lifetimes, which would smooth peaks and dips, are left out.", "A reflectance is a flat surface's at normal incidence, and the colour is that of its mirror reflection in daylight. They and ε are means over polarisations. The film is free-standing and has that mean ε, and the sunlight is AM1.5G. The sphere is far smaller than the wavelength, and a value for a range is a mean over photon energy.", "These are the figures of the magnetic order that is given, and can change much with that order. The plasma energy and colour can be far off if the moments are false.", "The lowest plasmon is taken as the first energy at which ε₁ rises through zero with an ε₂ under 2, or under 5 if that zero is sharp.", "The remaining notes are on the crystal's structure and ground state.", "r²SCAN can give a metal moments that are too large, or that the real one lacks, and can choose the wrong order."], "structure": {"cell": {"a": 2.983, "c": 6.044}, "sites": [["V", "1a", 0, 0, 0], ["Mn", "1b", 0, 0, 0.5], ["B", "4h", "1/3", "2/3", 0.2501]], "relaxed_in": "r²SCAN", "starting_structure": "a calculated one from the Open Quantum Materials Database"}, "values": {"unscreened_plasma_energy_of_free_electrons_eV": 4.38, "polarisation_of_plasmon_and_onset": "none, as they are those of the mean ε", "lowest_plasmon_eV": null, "interband_onset_eV": null, "reflectance_percent": {"450 nm": 51, "550 nm": 50, "633 nm": 53, "650 nm": 54}, "permittivity_at_633_nm": {"ε1": -0.42, "ε2": 19}, "interband_ε2": {"0.5 eV": 40, "0.75 eV": 46, "1 eV": 38, "1.25 eV": 34, "1.5 eV": 27, "2 eV": 19, "3 eV": 13, "5 eV": 7.4}, "plasmonic_quality_−ε1/ε2_at_633_nm": 0.02, "colour_CIELAB": {"L*": 77, "a*": 1, "b*": 0, "C*": 1}, "sunlight_absorbed_by_an_opaque_piece_percent": 42, "daylight_through_a_10_nm_film_percent": 24, "width_of_hyperbolic_range_eV": 0.0, "absorption_of_a_small_sphere_in_water_um2_per_um3": {"400 to 700 nm": 15, "700 to 1350 nm": 5.1}, "mean_interband_ε2_from_800_to_2500_nm": 38}, "ground_state": {"method": "r²SCAN", "program": "dft", "energy_above_hull_meV_per_atom": 24, "magnetic_order": "ferrimagnetic"}, "notes_on_the_results": {"notes": ["The mean ε₁ first rises through zero at 2.02 eV, but with an ε₂ of 19 that is too damped to count as a plasmon. The mean ε has no plasmon up to 24 eV.", "Up to 8 eV, the mean ε₂ of the transitions between bands has a local peak of 46 at 0.7 eV. It is already over 1 at 0.3 eV, the lowest energy that is looked at, so no onset is given.", "At 633 nm, by axis, ε is 0.34 + 16i across c and −1.9 + 27i along c. Depending on the polarisation, it reflects 49% across c and 59% along c, a contrast of 10 points.", "The absorption of a small sphere of it in water has no strong, clear peak between 0.5 and 5 eV, but rises to 44 μm² per μm³ by 5 eV. The sphere's plasmon needs ε₁ near −3.5 and a small ε₂.", "From 1.94 eV to 3.81 eV, ε₁ is negative for one polarisation and positive for another, and that is the widest of several such stretches. But to count as hyperbolic it has to be larger in size than ε₂ in both, and no such range is 0.05 eV wide. Within that stretch it comes nearest at 3.16 eV, where ε is 1.7 + 12i across c and −5.0 + 14i along c."]}, "run_times": {"this_property": ["r²SCAN single point with independent-particle optics (6 atoms, 2,312 k-points, 52 bands, k·p interpolation between the k-points, spin-polarised): 53 s on 4 vCPUs (AMD EPYC)."]}}